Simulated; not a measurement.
{"formula": "La3Rh", "space_group": "Pnma", "property": "electric field gradients and quadrupole couplings", "method": {"name": "r²SCAN", "program": "dft", "known_error": "In our tests on 74 crystals, none a known magnet or with a U, 83 quadrupole couplings lay typically 10% from the measured ones, but small ones can be far off, and in four salts with nearly degenerate d orbitals Fe's Mössbauer splittings were mostly 1.6 to 3 times too large."}, "notes": ["The gradients are for atoms at rest. Vzz is the tensor's principal value of largest size. A coupling is the size of eQVzz/h, for the isotope's tabulated quadrupole moment Q (Stone, IAEA, INDC(NDS)-0833, 2021). A site's number counts its element's sites in the structure's order.", "The gradients are those of the magnetic state, whose order, uneven filling of the orbitals or slight distortion can give a site a gradient or an asymmetry that the structure's symmetry forbids. Where it makes a site's atoms differ, the largest is given. An NQR line leaves out the hyperfine field of that order, which would split it."], "caution": "Some of these results are doubtful; see the notes after them.", "values": {"sites": {"La1": {"Vzz_1e21_V_per_m2": -5.91, "asymmetry": 0.72, "Vzz_axis": "at 49° to its shortest bond (to Rh)", "isotope": "139La", "quadrupole_coupling_size_MHz": 29.4, "highest_NQR_line_MHz": 5.96}, "La2": {"Vzz_1e21_V_per_m2": -2.76, "asymmetry": 0.69, "Vzz_axis": "at 48° to its shortest bond (to Rh)", "isotope": "139La", "quadrupole_coupling_size_MHz": 13.7, "highest_NQR_line_MHz": 2.79}, "Rh": {"Vzz_1e21_V_per_m2": 11.7, "asymmetry": 0.05}}}, "structure": {"cell": {"a": 7.35, "b": 10.294, "c": 6.702}, "sites": [["La", "4c", 0.0493, 0.25, 0.1445], ["La", "8d", 0.1598, 0.0686, 0.6716], ["Rh", "4c", 0.3718, 0.25, 0.9301]], "relaxed_in": "r²SCAN", "starting_structure": "a calculated one from the Alexandria database"}, "ground_state": {"method": "r²SCAN", "program": "dft", "energy_above_hull_meV_per_atom": 2, "magnetic_order": "ferromagnetic"}, "notes_on_the_results": {"notes": ["At Rh, a coarser mesh of k-points may change the gradient by up to a quarter, or by 0.04 × 10²¹ V/m² where it is small.", "The remaining notes are on the crystal's structure and ground state.", "DFT often gives a metal weak moments that the real one lacks, so this one's may not be real."]}, "run_times": {"this_property": ["r²SCAN single point with electric field gradients, 2 runs (16 atoms, spin-polarised): 67 s (180 k-points) and 2.0 min (392 k-points) on 16 vCPUs (AMD EPYC)."]}}